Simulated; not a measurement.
{"formula": "GeSi", "space_group": "F-43m", "property": "point defect", "of": {"defect": "interstitial Ta"}, "method": {"name": "r²SCAN supercell at one k-point, searched from several starting structures in PBEsol, corrected for its size, and set against HSE06's band edges, with the energies of the states that are stable or nearly so from a larger supercell of 128 atoms", "program": "VASP 6.6.1, with our DFT code for the band edges and the permittivity, and pydefect 0.10.1 for the correction", "known_error": "Twenty-nine levels of Ti to Cu, nearly all in tetrahedral semiconductors, were 0.2 eV from measured ones on average, but both in gaps of over 3.5 eV were 0.8 too high; formation energies were 0.5 eV off for Schottky and Frenkel pairs, nearly all in halides, and a like calculation of neutral oxygen vacancies was 0.8 eV off; those tests had no larger supercell and no 4d or 5d guest."}, "notes": ["Spin–orbit coupling is left out, though it is strong in the 5d shell of Ta, so any level or spin that involves that shell is less sure."], "caution": "Some of these results are doubtful; see the notes after them.", "structure": {"cell": {"a": 5.545}, "sites": [["Ge", "4a", 0, 0, 0], ["Si", "4c", 0.25, 0.25, 0.25]], "relaxed_in": "r²SCAN", "starting_structure": "a calculated one from the Materials Project"}, "values": {"host_band_gap_eV": 1.1, "stable_charges": [2, 1, 0, -1], "transition_levels": [{"charges": "+2/+1", "above_valence_band_eV": 0.13, "below_conduction_band_eV": 0.97}, {"charges": "+1/0", "above_valence_band_eV": 0.58, "below_conduction_band_eV": 0.52}, {"charges": "0/-1", "above_valence_band_eV": 0.94, "below_conduction_band_eV": 0.16}], "formation_energy_with_fermi_level_at_valence_band_top_eV": {"+3": 4.83, "+2": 4.15, "+1": 4.28, "0": 4.86, "-1": 5.8}, "formation_energy_with_fermi_level_in_mid_gap_eV": 4.83, "growth_for_these_energies": {"favours_the_defect": "most", "chemical_potentials_from_elements_at_0_K_eV": {"Ta": -1.38}, "in_equilibrium_with": ["the phases into which the crystal would decompose, in its place", "elemental Si", "solid TaSi₂ from the Materials Project"]}, "unpaired_electrons": {"+2": null, "+1": null, "0": 1, "-1": 0}, "capture_of_a_carrier": {"charge_before": 0, "captures": "hole", "zero_phonon_line_eV": 0.58, "relaxation_energy_eV": 0.13, "mean_phonon_energy_meV": 25, "huang_rhys_factor": 5.2, "classical_barrier_to_nonradiative_capture_eV": 0.37, "emission_peak_if_radiative_eV": 0.45, "emission_width_at_300_K_eV": 0.2}}, "ground_state": {"method": "r²SCAN", "program": "our DFT code", "energy_above_hull_meV_per_atom": 13, "magnetic_order": "none"}, "notes_on_the_results": {"notes": ["Charges from +3 to −1 were calculated, in a supercell of 54 atoms whose images lie 11.8 Å apart. There, at one mean-value k-point, away from Γ, VASP relaxed 20 defect structures with PBEsol, and then, with r²SCAN, the best at each charge that the defect held. A relaxation stops, often at its first step in the second functional, once it is predicted to gain under 4 meV more in the first or 8 meV in the second, and that gain is counted. One that runs out of steps may have up to 50 meV left. The size correction (after Kumagai and Oba) uses a static permittivity of 13.0.", "Aligned by the mean electrostatic potential, HSE06's valence-band top lies 0.20 eV below r²SCAN's, and its conduction-band bottom 0.13 eV above r²SCAN's, whose gap is 0.78 eV with the supercell's settings. Unless it is said below, a deep level stays put while those edges move, so its depth changes by that edge's shift.", "With r²SCAN, VASP also relaxed the states that are stable or nearly so in a larger supercell, of 128 atoms whose images lie 15.7 Å apart, and corrected them likewise. That changed their energies by +0.06 eV at +2, +0.11 eV at +1, +0.04 eV at 0 and −0.04 eV at −1. The results include those changes, while the structures, the relaxation that follows a capture and any other state's energy are the first cell's. Counting from the valence-band top, the first cell alone gave (+2/+1) at 0.09 eV; (+1/0) at 0.65 eV; (0/−1) at 1.02 eV. A still larger cell might move the formation energy by up to as much again, either way.", "At a charge of +2, with one unpaired electron and 55% of the atoms' spin on one Ta, it has 4 Si at 2.44 to 2.54 Å and 6 Ge at 2.72 to 2.95 Å. At a charge of +1, it has 4 Si at 2.43 to 2.55 Å and 6 Ge at 2.67 to 2.96 Å. At a charge of 0, with one unpaired electron and 50% of the atoms' spin on one Ta, it has 4 Si at 2.42 to 2.53 Å and 6 Ge at 2.79 to 2.89 Å. At a charge of −1, it has 4 Si at 2.42 to 2.49 Å and 6 Ge at 2.83 to 2.87 Å.", "These energies put the crystal 13 meV per atom above its competing phases of other formulas, which is within the functional's error, so it is taken as level with them, which narrows the chemical potentials' range or fixes them. From its element at 0 K, whatever else that would form, it costs 1.38 eV less.", "At a charge of 0 the defect can capture a hole from the valence-band top, which frees 0.58 eV. The atoms then move, by 1.8 amu^½ Å in mass-weighted distance, and give 0.13 eV to phonons, so the emission peaks at 0.45 eV. By the forces that set off that motion, the phonons' mean energy is 25 meV, and so the Huang–Rhys factor is 5.2. That makes the band 0.14 eV wide at half its height in the cold, and 0.20 eV at 300 K. The two states' parabolas cross 0.37 eV up, which is the classical barrier to capture without light. Any error in HSE06's gap passes into these energies. Stiff modes rule the phonons' mean energy, so the Huang–Rhys factor is a lower bound. This isn't the light of a transition within Ta's own d or f shells, which wasn't calculated. In our tests in GaN, this method's emission peaks were 0.15 to 0.9 eV too low.", "Where Ta has a partly filled d or f shell, its levels are less sure, since r²SCAN misplaces such a shell. The spin isn't settled, since in the first supercell, with three unpaired electrons the charge of +2 lies only about 0.10 eV higher than with one; and with two unpaired electrons the charge of +1 lies only about 0.11 eV higher than with none. That near the valence-band top, and at so high a charge, (+2/+1) may not lie in the gap at all, given the error of the correction for the cell's size. Not every starting structure settled in the search for a distortion that traps an electron at a charge of +1, so a lower state at a charge of 0 may have been missed.", "At a charge of +3, where it isn't stable, the last carriers may be the band's own, which only so small a cell holds near the defect. The size correction reaches 1.6 eV in the first supercell, so the energy at a charge of +3 is less sure. The level (+2/+1) lies inside r²SCAN's own valence band, and would leave the gap if it moved with that edge to HSE06's. Each charge's spin was chosen at a k-point that splits degenerate levels, and in PBEsol unless another came close there, so a higher one may be the true one. Only its likeliest places were calculated, so a lower one may have been missed. Only the nearest neighbours are listed, so longer bonds may be left out.", "Another form of this crystal is 5 meV per atom lower, so this one may be unstable to a distortion that this supercell can't hold.", "The functionals r²SCAN, HSE06 and DD-RSH-CAM agree that this defect can turn positive (a donor level) or negative (an acceptor level), and that it is stable at a charge of +2, +1, 0 and −1. A level counts here however deep it is, and needn't dope the crystal. Of the levels that can be compared, (0/−1) differs most: r²SCAN, HSE06 and DD-RSH-CAM put it 85%, 97% and 98% of the way up their gaps, and differ by 13% of the gap. These results aren't independent: each hybrid starts from r²SCAN's structures and spins and tries no other charge, and r²SCAN takes HSE06's band edges.", "Across a series of dopants between the atoms in this crystal, r²SCAN and HSE06 agree on the trend of the levels that both give as values. Among 7 dopants, 25 pairs of those levels have the same charges and lie at least 5% of the gap apart in some functional, and both put 25 of these pairs in the same order. That leaves out any level that one of them doesn't settle, on which they may agree less. On whether a dopant can turn positive, negative, both or neither anywhere in the gap, they agree for 14 of the 14 whose stable charges both give. DD-RSH-CAM has too few of those levels to be compared.", "The remaining notes are on the crystal's structure and ground state.", "At its size, the gap in r²SCAN is typically 20 to 40% too narrow, by our tests, and can be under half the real one."]}, "run_times": {"this_property": ["Our DFT code, r²SCAN single point (2 atoms, 6×6×6 k-mesh): 2 s on 4 vCPUs (AMD EPYC 9R05).", "Our DFT code, HSE06 single point with band energies (2 atoms, 7×7×7 k-mesh, bands at 3 k-points): 6 s on 16 vCPUs (AMD EPYC).", "Our DFT code, r²SCAN single point with band energies (2 atoms, 432 k-points, bands at 4 k-points): 3 s on 4 vCPUs (Intel Xeon 6975P-C).", "Our DFT code, r²SCAN DFPT Γ-point phonons, permittivity and Born charges with their ground state (2 atoms, 7×7×7 k-mesh, 10×10×10 k-mesh for the density and further k-points of its own for the field's response): 12 s on 4 vCPUs (Intel Xeon 6975P-C).", "pydefect, finite-size charge corrections, 30 runs: 2 to 3 s each on 4 vCPUs, summing to 71 s.", "Its runs, timed or not, include those on the perfect crystal, and any on an element, but not those behind its hull of competing phases."]}}